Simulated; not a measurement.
{"subject": "A step of wet etching: the Si–N bond of Si(NH₂)₃–NHSi(OH)₃, attacked in water by OH⁻, with 3 further water molecules", "context": "The cluster is a free molecule that stands for one site of silicon nitride, with no lattice to hold it. The etchant is met in TMAH, KOH and ammonia baths. Clusters and etchants are crossed systematically, so this needn't be a workable etch, and one step's rate isn't a film's etch rate.", "cluster_smiles": "N[Si:1](N)(N)[NH:2][Si](O)(O)O", "etchant_smiles": "[OH-:3]", "numbered_atoms": "1 is the centre, 2 leaves it, and 3 or an atom like it attacks. Protons on N, O, S and halogens are free to move, so the names are of the starting forms.", "total_charge": -1, "method": {"search": "A learned potential (OrbMol-v2), with a correction for the solvent that we fitted to DFT, searched at random for the complexes, intermediates and saddles, with protons passing directly or by way of the other molecules. It kept only paths on which the named etchant breaks the named bond, though a water may bind the centre too, and which leave the cluster's other bonds whole. So an attack by another of the molecules, on another bond or on a capping group may be faster. Most of that search ran on a quicker network that we taught to copy the potential, which then refined the lowest. All structures are closed shells, so no path by way of radicals, or of the solid's own electrons and holes, was searched.", "structures_and_vibrations": "B3LYP-D4 in PySCF, in a C-PCM continuum of water with SMD's radii (but at least 2 Å for metals), then converged the lowest candidates, followed each saddle downhill to both its ends by relaxations in short steps, and gave the vibrations, by differences of its forces. Its basis is def2-SVP on H to F, and def2-TZVP on heavier atoms without the main groups' f functions, with diffuse functions on N, chalcogens and halogens. Every structure, vibration and energy here is from DFT or beyond. ", "energies": "Final energies are single points by PySCF, in the def2-TZVPD basis with density fitting, in SMD's continuum of water at 25 °C, with SMD18's radii for Br and I and at least 2 Å for each metal. Elements past Kr have def2's scalar-relativistic core potentials, and there is no other relativity, no spin–orbit coupling and no counterpoise correction. The second continuum is C-PCM, with 1.2 times the van der Waals radii (1.32 Å for H, and at least 2.4 Å for metals) and no surface tensions. The values in a vacuum are on the same structures. There most ions with two or more negative charges don't bind their last electrons, which only the basis holds in. CCSD(T) is a composite estimate of its basis limit in a vacuum, with ωB97M-V's solvation energy added: Hartree–Fock in quadruple zeta, MP2's correlation extrapolated from triple and quadruple zeta (both by PySCF), and Psi4's DLPNO-CCSD(T) less its local MP2 in triple zeta, with its normal cut-offs, but for a tight one on pairs and looser ones on triples. The bases are jun-cc-pV(n+d)Z for H, B to F and Al to Cl, cc-pwCVnZ for the d block, and aug-cc-pwCVnZ less its highest diffuse shell for the heavier p block, with core potentials from Cu on. The d block's outer cores and the heavier p block's d shells are correlated, and other cores are frozen. On 14 small reactions of ours, the local approximation was 0.014 eV (0.6% of their mean size) from canonical CCSD(T) on average, and at most 0.04 eV (3%), and bound every complex a little too weakly. ωB97M-V was repeated in def2-QZVPPD, as a check of the basis. Psi4 repeated ωB97M-V as a second code, with PCMSolver's IEF-PCM on the same spheres, in the median of five tilings. It began from PySCF's orbitals in a small basis, and took from PySCF SMD's surface tensions and any core potentials' integrals.", "charges_and_bond_orders": "Charges, Wiberg's bond orders (both in intrinsic atomic orbitals) and frontier levels are ωB97M-V's in SMD. Atoms are numbered by their lines in that point's own structure, and angles are in degrees.", "free_energies": "A free energy adds to each method's energy the zero-point and thermal terms of a rigid rotor and harmonic oscillator, with Grimme's free-rotor entropy for soft modes, at 1 mol/L. Each state is the lowest arrangement that was found for it, with no symmetry number or entropy of conformers, so values are for one bond. Changes of conformer and of hydrogen bonds, the moves of protons away from an intermediate's centre or within the reactants' and products' complexes, and a metal's uptake of water are all taken to be fast.", "barriers_and_rates": "The barrier is the largest rise in free energy along the path, from the separate reactants, their complex, or any intermediate that is reached before that rise's top. B3LYP-D4, with estimated thermal terms, judges which minima off the path are so reached. But where such a minimum seemed deep enough to raise the barrier, and its way in lay within about 30 kJ/mol of that top, ωB97M-V at 25 °C settles it for all methods. Every method's barrier is along the path that is lowest by ωB97M-V, which needn't be its own lowest. Rates are Eyring's, with no tunnelling or recrossing. The continuum is that of pure water at 25 °C at every temperature, which is a rough stand-in for a hot or concentrated bath, and its own entropy is counted in the energy. Bringing molecules together costs a gas's entropy here, so a barrier from the separate reactants probably grows too fast with temperature, by roughly 15 kJ/mol in 100 K, and these rates give no reliable activation energy."}, "known_errors": "These calculations missed their check against measurements, in every method. On 31 measured rates of molecules in water, ωB97M-V's barriers are 13 kJ/mol (17%) off on average, which is over a hundredfold in rate. It orders 49 of 53 clearly different pairs of molecules' rates rightly, but its differences are about as far off as the measured ones are large. Against 19 etch rates of Si, Ge and their compounds, each taken as one site's barrier, it's 27 kJ/mol (30%) off, and orders only 16 of 21 clear pairs rightly, so it doesn't predict selectivities. Its 22 activation energies are 30 kJ/mol (51%) too low on average. No molecule tested an oxidation, fluoride's attack on Si, or any bond of Si or Ge but Si–O, and nothing tested HfO₂, ZrO₂, a low-k film or any III–V compound but AlN. For Si–N bonds, ωB97M-V's barriers are 38 kJ/mol (40%) too low on average against six etch rates of silicon nitride, and they wrongly make it faster than silica in dilute HF. Water's own path also runs in such a bath, so a barrier above water's doesn't mean that this etchant slows the step. In our own tests, three new searches in place of the one, with an earlier and less thorough way of following them up, moved 102 barriers by 4 kJ/mol (6%) on average, 13 of them by over 10, and by at most 26. Converging and vibrating the structures again in a triple-zeta basis on every atom moved 21 smaller cases' barriers by 1.2 kJ/mol (1.4%) on average, and by at most 4. The forces leave out the grid's response. Adding it, on a finer grid, moved 34 structures' free energies by 0.3 kJ/mol on average (0.4% of a typical barrier), and by at most 3.", "separate_reactants": {"about": "The zero of every level is the cluster alone at 1 mol/L, and the etchant together with its waters at 1 mol/L, each in the continuum.", "cluster": {"centre": "Si2", "centre's_charge": 1.75, "centre's_neighbours": [{"atoms": "Si2–N5", "group": "NH(Si), which leaves", "length_ang": 1.739, "bond_order": 0.74, "charge": -1.22, "hydrogen_bonds_accepted": 0}, {"atoms": "Si2–N1", "group": "NH₂", "length_ang": 1.746, "bond_order": 0.73, "charge": -1.02, "hydrogen_bonds_accepted": 1, "angle_from_the_leaving_atom": 103}, {"atoms": "Si2–N3", "group": "NH₂", "length_ang": 1.714, "bond_order": 0.82, "charge": -1.06, "hydrogen_bonds_accepted": 0, "angle_from_the_leaving_atom": 120}, {"atoms": "Si2–N4", "group": "NH₂", "length_ang": 1.711, "bond_order": 0.84, "charge": -1.05, "hydrogen_bonds_accepted": 0, "angle_from_the_leaving_atom": 105}], "highest_filled_eV": -9.417, "lowest_empty_eV": 0.609}, "etchant_with_its_waters": {"molecules": "OH⁻ + 3 H₂O", "highest_filled_eV": -9.85}}, "mechanism": "associative: the centre takes a new group, and the bond breaks afterwards", "lowest_path_found": [{"point": "the reactants' complex", "molecules": "Si₂H₉N₄O₃⁻ + 4 H₂O", "free_energy_at_25_C_kJ_per_mol": {"ωB97M-V": -5.0, "PBE0-D3(BJ)": -5.0, "r²SCAN-D4": -10.5, "LC-ωPBE-D3(BJ)": 1.0, "ωB97M-V in C-PCM": -4.6}, "energy_without_thermal_terms_by_ωB97M-V_kJ_per_mol": -86.4, "centre": "Si2", "centre's_charge": 1.75, "centre's_neighbours": [{"atoms": "Si2–N5", "group": "NH(Si), which leaves", "length_ang": 1.719, "bond_order": 0.79, "charge": -1.21, "hydrogen_bonds_accepted": 0}, {"atoms": "Si2–N1", "group": "NH₂", "length_ang": 1.718, "bond_order": 0.83, "charge": -1.05, "hydrogen_bonds_accepted": 0, "angle_from_the_leaving_atom": 105}, {"atoms": "Si2–N3", "group": "NH₂", "length_ang": 1.736, "bond_order": 0.76, "charge": -1.03, "hydrogen_bonds_accepted": 1, "angle_from_the_leaving_atom": 117}, {"atoms": "Si2–N4", "group": "NH₂", "length_ang": 1.741, "bond_order": 0.75, "charge": -1.02, "hydrogen_bonds_accepted": 1, "angle_from_the_leaving_atom": 105}]}, {"point": "saddle 1", "what": "Between the two ends of its descents, Si2–O10 forms and H21 moves from O10 to O7.", "unstable_mode_per_cm": "491i", "that_mode_mostly_changes": ["O7–H21", "O10–H21"], "free_energy_at_25_C_kJ_per_mol": {"ωB97M-V": 48.6, "PBE0-D3(BJ)": 45.9, "r²SCAN-D4": 38.7, "LC-ωPBE-D3(BJ)": 51.6, "ωB97M-V in C-PCM": 53.1}, "energy_without_thermal_terms_by_ωB97M-V_kJ_per_mol": -30.7, "centre": "Si2", "centre's_charge": 1.7, "centre's_neighbours": [{"atoms": "Si2–N5", "group": "NH(Si), which leaves", "length_ang": 1.75, "bond_order": 0.75, "charge": -1.21, "hydrogen_bonds_accepted": 0}, {"atoms": "Si2–N1", "group": "NH₂", "length_ang": 1.813, "bond_order": 0.65, "charge": -1.01, "hydrogen_bonds_accepted": 1, "angle_from_the_leaving_atom": 95}, {"atoms": "Si2–N3", "group": "NH₂", "length_ang": 1.764, "bond_order": 0.73, "charge": -0.99, "hydrogen_bonds_accepted": 1, "angle_from_the_leaving_atom": 120}, {"atoms": "Si2–N4", "group": "NH₂", "length_ang": 1.766, "bond_order": 0.72, "charge": -0.99, "hydrogen_bonds_accepted": 1, "angle_from_the_leaving_atom": 116}, {"atoms": "Si2–O10", "group": "OH₂", "length_ang": 2.098, "bond_order": 0.31, "charge": -0.81, "hydrogen_bonds_accepted": 0, "angle_from_the_leaving_atom": 87}], "other_changing_bonds": [{"atoms": "O7–H21", "length_ang": 1.265, "bond_order": 0.37}, {"atoms": "O10–H21", "length_ang": 1.158, "bond_order": 0.47}]}, {"point": "intermediate 1", "what": "an adduct", "molecules": "Si₂H₁₁N₄O₄⁻ + 3 H₂O", "free_energy_at_25_C_kJ_per_mol": {"ωB97M-V": 35.0, "PBE0-D3(BJ)": 33.9, "r²SCAN-D4": 28.0, "LC-ωPBE-D3(BJ)": 39.4, "ωB97M-V in C-PCM": 35.0}, "energy_without_thermal_terms_by_ωB97M-V_kJ_per_mol": -53.8, "centre": "Si2", "centre's_charge": 1.69, "centre's_neighbours": [{"atoms": "Si2–N5", "group": "NH(Si), which leaves", "length_ang": 1.785, "bond_order": 0.68, "charge": -1.2, "hydrogen_bonds_accepted": 0}, {"atoms": "Si2–N1", "group": "NH₂", "length_ang": 1.865, "bond_order": 0.59, "charge": -1.0, "hydrogen_bonds_accepted": 1, "angle_from_the_leaving_atom": 90}, {"atoms": "Si2–N3", "group": "NH₂", "length_ang": 1.777, "bond_order": 0.72, "charge": -0.99, "hydrogen_bonds_accepted": 1, "angle_from_the_leaving_atom": 119}, {"atoms": "Si2–N4", "group": "NH₂", "length_ang": 1.786, "bond_order": 0.7, "charge": -0.98, "hydrogen_bonds_accepted": 1, "angle_from_the_leaving_atom": 117}, {"atoms": "Si2–O10", "group": "OH", "length_ang": 1.836, "bond_order": 0.49, "charge": -0.9, "hydrogen_bonds_accepted": 1, "angle_from_the_leaving_atom": 88}]}, {"point": "saddle 2", "what": "Between the two ends of its descents, H21 moves from O7 to O11 and H26 moves from O11 to N3.", "unstable_mode_per_cm": "924i", "that_mode_mostly_changes": ["N3–H26", "O11–H26"], "free_energy_at_25_C_kJ_per_mol": {"ωB97M-V": 32.4, "PBE0-D3(BJ)": 27.8, "r²SCAN-D4": 17.8, "LC-ωPBE-D3(BJ)": 34.0, "ωB97M-V in C-PCM": 35.7}, "energy_without_thermal_terms_by_ωB97M-V_kJ_per_mol": -45.9, "note": "By ωB97M-V, with the thermal terms, it lies under a neighbouring minimum, and so is no barrier from that side.", "centre": "Si2", "centre's_charge": 1.71, "centre's_neighbours": [{"atoms": "Si2–N5", "group": "NH(Si), which leaves", "length_ang": 1.765, "bond_order": 0.71, "charge": -1.2, "hydrogen_bonds_accepted": 0}, {"atoms": "Si2–N1", "group": "NH₂", "length_ang": 1.779, "bond_order": 0.71, "charge": -0.99, "hydrogen_bonds_accepted": 1, "angle_from_the_leaving_atom": 120}, {"atoms": "Si2–N3", "group": "NH₂", "length_ang": 1.92, "bond_order": 0.51, "charge": -0.91, "hydrogen_bonds_accepted": 1, "angle_from_the_leaving_atom": 91}, {"atoms": "Si2–N4", "group": "NH₂", "length_ang": 1.786, "bond_order": 0.7, "charge": -0.99, "hydrogen_bonds_accepted": 1, "angle_from_the_leaving_atom": 118}, {"atoms": "Si2–O10", "group": "OH", "length_ang": 1.795, "bond_order": 0.54, "charge": -0.98, "hydrogen_bonds_accepted": 0, "angle_from_the_leaving_atom": 88}], "other_changing_bonds": [{"atoms": "N3–H26", "length_ang": 1.35, "bond_order": 0.4}, {"atoms": "O11–H26", "length_ang": 1.178, "bond_order": 0.47}], "other_imaginary_modes_counted_as_real_per_cm": ["58i"]}, {"point": "intermediate 2", "what": "an adduct", "molecules": "Si₂H₁₁N₄O₄⁻ + 3 H₂O", "free_energy_at_25_C_kJ_per_mol": {"ωB97M-V": -16.0, "PBE0-D3(BJ)": -10.6, "r²SCAN-D4": -18.2, "LC-ωPBE-D3(BJ)": -12.6, "ωB97M-V in C-PCM": -3.7}, "energy_without_thermal_terms_by_ωB97M-V_kJ_per_mol": -100.4, "centre": "Si2", "centre's_charge": 1.73, "centre's_neighbours": [{"atoms": "Si2–N5", "group": "NH(Si), which leaves", "length_ang": 1.741, "bond_order": 0.75, "charge": -1.21, "hydrogen_bonds_accepted": 0}, {"atoms": "Si2–N1", "group": "NH₂", "length_ang": 1.759, "bond_order": 0.74, "charge": -1.02, "hydrogen_bonds_accepted": 1, "angle_from_the_leaving_atom": 117}, {"atoms": "Si2–N3", "group": "NH₃", "length_ang": 2.121, "bond_order": 0.34, "charge": -0.77, "hydrogen_bonds_accepted": 0, "angle_from_the_leaving_atom": 88}, {"atoms": "Si2–N4", "group": "NH₂", "length_ang": 1.765, "bond_order": 0.72, "charge": -1.0, "hydrogen_bonds_accepted": 1, "angle_from_the_leaving_atom": 117}, {"atoms": "Si2–O10", "group": "OH", "length_ang": 1.745, "bond_order": 0.6, "charge": -0.96, "hydrogen_bonds_accepted": 0, "angle_from_the_leaving_atom": 96}]}, {"point": "saddle 3", "what": "Between the two ends of its descents, H18 moves from O10 to N5 and H22 moves from O8 to O10.", "unstable_mode_per_cm": "979i", "that_mode_mostly_changes": ["O10–H18", "N5–H18"], "free_energy_at_25_C_kJ_per_mol": {"ωB97M-V": 17.9, "PBE0-D3(BJ)": 14.7, "r²SCAN-D4": 2.5, "LC-ωPBE-D3(BJ)": 15.7, "ωB97M-V in C-PCM": 27.7}, "energy_without_thermal_terms_by_ωB97M-V_kJ_per_mol": -57.6, "centre": "Si2", "centre's_charge": 1.72, "centre's_neighbours": [{"atoms": "Si2–N5", "group": "NH₂(Si), which leaves", "length_ang": 1.892, "bond_order": 0.53, "charge": -1.06, "hydrogen_bonds_accepted": 0}, {"atoms": "Si2–N1", "group": "NH₃", "length_ang": 2.049, "bond_order": 0.38, "charge": -0.76, "hydrogen_bonds_accepted": 0, "angle_from_the_leaving_atom": 179}, {"atoms": "Si2–N3", "group": "NH₂", "length_ang": 1.724, "bond_order": 0.82, "charge": -1.04, "hydrogen_bonds_accepted": 0, "angle_from_the_leaving_atom": 93}, {"atoms": "Si2–N4", "group": "NH₂", "length_ang": 1.758, "bond_order": 0.73, "charge": -1.01, "hydrogen_bonds_accepted": 1, "angle_from_the_leaving_atom": 93}, {"atoms": "Si2–O11", "group": "OH", "length_ang": 1.677, "bond_order": 0.7, "charge": -0.96, "hydrogen_bonds_accepted": 0, "angle_from_the_leaving_atom": 95}], "other_changing_bonds": [{"atoms": "N5–H18", "length_ang": 1.231, "bond_order": 0.5}, {"atoms": "O10–H18", "length_ang": 1.308, "bond_order": 0.36}]}, {"point": "intermediate 3", "what": "an adduct", "molecules": "Si₂H₁₁N₄O₄⁻ + 3 H₂O", "free_energy_at_25_C_kJ_per_mol": {"ωB97M-V": -7.3, "PBE0-D3(BJ)": -5.7, "r²SCAN-D4": -16.9, "LC-ωPBE-D3(BJ)": -6.1, "ωB97M-V in C-PCM": 8.7}, "energy_without_thermal_terms_by_ωB97M-V_kJ_per_mol": -103.3, "centre": "Si2", "centre's_charge": 1.73, "centre's_neighbours": [{"atoms": "Si2–N5", "group": "NH₂(Si), which leaves", "length_ang": 1.958, "bond_order": 0.47, "charge": -0.95, "hydrogen_bonds_accepted": 0}, {"atoms": "Si2–N1", "group": "NH₃", "length_ang": 2.005, "bond_order": 0.41, "charge": -0.76, "hydrogen_bonds_accepted": 0, "angle_from_the_leaving_atom": 179}, {"atoms": "Si2–N3", "group": "NH₂", "length_ang": 1.722, "bond_order": 0.82, "charge": -1.04, "hydrogen_bonds_accepted": 0, "angle_from_the_leaving_atom": 91}, {"atoms": "Si2–N4", "group": "NH₂", "length_ang": 1.748, "bond_order": 0.74, "charge": -1.02, "hydrogen_bonds_accepted": 1, "angle_from_the_leaving_atom": 92}, {"atoms": "Si2–O11", "group": "OH", "length_ang": 1.668, "bond_order": 0.71, "charge": -0.96, "hydrogen_bonds_accepted": 0, "angle_from_the_leaving_atom": 92}]}, {"point": "saddle 4", "what": "Between the two ends of its descents, H18 moves from O10 to O8.", "unstable_mode_per_cm": "787i", "that_mode_mostly_changes": ["O10–H18", "O8–H18"], "free_energy_at_25_C_kJ_per_mol": {"ωB97M-V": 1.1, "PBE0-D3(BJ)": -1.4, "r²SCAN-D4": -15.2, "LC-ωPBE-D3(BJ)": 0.6, "ωB97M-V in C-PCM": 20.8}, "energy_without_thermal_terms_by_ωB97M-V_kJ_per_mol": -84.9, "note": "By ωB97M-V, with the thermal terms, it lies under a neighbouring minimum, and so is no barrier from that side.", "centre": "Si2", "centre's_charge": 1.72, "centre's_neighbours": [{"atoms": "Si2–N5", "group": "NH₂(Si), which leaves", "length_ang": 1.99, "bond_order": 0.44, "charge": -0.95, "hydrogen_bonds_accepted": 0}, {"atoms": "Si2–N1", "group": "NH₂", "length_ang": 1.765, "bond_order": 0.72, "charge": -1.0, "hydrogen_bonds_accepted": 1, "angle_from_the_leaving_atom": 90}, {"atoms": "Si2–N3", "group": "NH₃", "length_ang": 2.021, "bond_order": 0.4, "charge": -0.76, "hydrogen_bonds_accepted": 0, "angle_from_the_leaving_atom": 179}, {"atoms": "Si2–N4", "group": "NH₂", "length_ang": 1.727, "bond_order": 0.81, "charge": -1.05, "hydrogen_bonds_accepted": 0, "angle_from_the_leaving_atom": 91}, {"atoms": "Si2–O10", "group": "O", "length_ang": 1.636, "bond_order": 0.8, "charge": -1.04, "hydrogen_bonds_accepted": 2, "angle_from_the_leaving_atom": 92}], "other_changing_bonds": [{"atoms": "O8–H18", "length_ang": 1.198, "bond_order": 0.43}, {"atoms": "O10–H18", "length_ang": 1.223, "bond_order": 0.41}]}, {"point": "intermediate 4", "what": "an adduct", "molecules": "Si₂H₁₁N₄O₄⁻ + 3 H₂O", "free_energy_at_25_C_kJ_per_mol": {"ωB97M-V": 3.4, "PBE0-D3(BJ)": 2.7, "r²SCAN-D4": -9.5, "LC-ωPBE-D3(BJ)": 4.7, "ωB97M-V in C-PCM": 21.3}, "energy_without_thermal_terms_by_ωB97M-V_kJ_per_mol": -89.0, "centre": "Si2", "centre's_charge": 1.71, "centre's_neighbours": [{"atoms": "Si2–N5", "group": "NH₂(Si), which leaves", "length_ang": 2.025, "bond_order": 0.41, "charge": -0.95, "hydrogen_bonds_accepted": 0}, {"atoms": "Si2–N1", "group": "NH₂", "length_ang": 1.771, "bond_order": 0.7, "charge": -1.0, "hydrogen_bonds_accepted": 1, "angle_from_the_leaving_atom": 90}, {"atoms": "Si2–N3", "group": "NH₃", "length_ang": 2.031, "bond_order": 0.39, "charge": -0.76, "hydrogen_bonds_accepted": 0, "angle_from_the_leaving_atom": 176}, {"atoms": "Si2–N4", "group": "NH₂", "length_ang": 1.733, "bond_order": 0.79, "charge": -1.05, "hydrogen_bonds_accepted": 0, "angle_from_the_leaving_atom": 90}, {"atoms": "Si2–O10", "group": "O", "length_ang": 1.615, "bond_order": 0.88, "charge": -1.11, "hydrogen_bonds_accepted": 2, "angle_from_the_leaving_atom": 93}]}, {"point": "saddle 5", "what": "Between the two ends of its descents, Si2–N5 breaks.", "unstable_mode_per_cm": "100i", "that_mode_mostly_changes": ["Si2–N5"], "free_energy_at_25_C_kJ_per_mol": {"ωB97M-V": 4.8, "PBE0-D3(BJ)": 10.5, "r²SCAN-D4": -2.7, "LC-ωPBE-D3(BJ)": 11.5, "ωB97M-V in C-PCM": 16.6}, "energy_without_thermal_terms_by_ωB97M-V_kJ_per_mol": -76.2, "centre": "Si2", "centre's_charge": 1.72, "centre's_neighbours": [{"atoms": "Si2–N5", "group": "NH₂(Si), which leaves", "length_ang": 2.561, "bond_order": 0.17, "charge": -1.01, "hydrogen_bonds_accepted": 0}, {"atoms": "Si2–N1", "group": "NH₃", "length_ang": 1.934, "bond_order": 0.46, "charge": -0.76, "hydrogen_bonds_accepted": 0, "angle_from_the_leaving_atom": 172}, {"atoms": "Si2–N3", "group": "NH₂", "length_ang": 1.731, "bond_order": 0.79, "charge": -1.05, "hydrogen_bonds_accepted": 0, "angle_from_the_leaving_atom": 81}, {"atoms": "Si2–N4", "group": "NH₂", "length_ang": 1.73, "bond_order": 0.8, "charge": -1.05, "hydrogen_bonds_accepted": 0, "angle_from_the_leaving_atom": 83}, {"atoms": "Si2–O10", "group": "O", "length_ang": 1.597, "bond_order": 0.95, "charge": -1.1, "hydrogen_bonds_accepted": 2, "angle_from_the_leaving_atom": 89}]}, {"point": "the products' complex", "molecules": "SiH₉N₃O₂ + SiH₄NO₃⁻ + 2 H₂O", "free_energy_at_25_C_kJ_per_mol": {"ωB97M-V": -59.5, "PBE0-D3(BJ)": -55.3, "r²SCAN-D4": -71.8, "LC-ωPBE-D3(BJ)": -54.7, "ωB97M-V in C-PCM": -48.9}, "energy_without_thermal_terms_by_ωB97M-V_kJ_per_mol": -151.8, "centre": "Si2", "centre's_charge": 1.75, "centre's_neighbours": [{"atoms": "Si2–N5", "group": "NH₂(Si), which leaves", "length_ang": 4.818, "bond_order": 0, "charge": -1.04, "hydrogen_bonds_accepted": 1}, {"atoms": "Si2–N1", "group": "NH₂", "length_ang": 1.728, "bond_order": 0.81, "charge": -1.04, "hydrogen_bonds_accepted": 0}, {"atoms": "Si2–N3", "group": "NH₃", "length_ang": 2.017, "bond_order": 0.39, "charge": -0.76, "hydrogen_bonds_accepted": 0}, {"atoms": "Si2–N4", "group": "NH₃", "length_ang": 2.002, "bond_order": 0.41, "charge": -0.77, "hydrogen_bonds_accepted": 0}, {"atoms": "Si2–O10", "group": "OH", "length_ang": 1.678, "bond_order": 0.69, "charge": -0.97, "hydrogen_bonds_accepted": 0}, {"atoms": "Si2–O11", "group": "O", "length_ang": 1.618, "bond_order": 0.85, "charge": -1.05, "hydrogen_bonds_accepted": 3}]}], "barrier": {"at_25_C_kJ_per_mol": {"ωB97M-V": 53.6, "PBE0-D3(BJ)": 50.9, "r²SCAN-D4": 49.2, "LC-ωPBE-D3(BJ)": 51.6, "ωB97M-V in C-PCM": 57.6}, "range_over_the_methods_kJ_per_mol": 8.4, "that_range_as_percent_of_ωB97M-V's_barrier": 16, "by_ωB97M-V_it_runs": "from the reactants' complex to saddle 1", "its_parts_by_ωB97M-V_kJ_per_mol": {"energy_in_a_vacuum": 72.5, "the_continuum": -16.8, "zero_point_energy": -6.0, "thermal_enthalpy": -3.7, "minus_T_times_entropy": 7.7}, "the_same_rise_by_the_structures'_B3LYP-D4_kJ_per_mol": 65.0, "the_same_rise_in_repeats_kJ_per_mol": {"ωB97M-V/def2-QZVPPD": 55.6, "ωB97M-V by Psi4": 53.3}}, "rates": [{"celsius": 25, "barrier_by_ωB97M-V_kJ_per_mol": 53.6, "log10_of_the_rate_per_second_with_1_mol_per_L_of_etchant": {"ωB97M-V": 3.4, "PBE0-D3(BJ)": 3.9, "r²SCAN-D4": 4.2, "LC-ωPBE-D3(BJ)": 3.8, "ωB97M-V in C-PCM": 2.7}, "log10_of_the_dilute_rate_constant_from_the_separate_reactants_by_ωB97M-V_L_per_mol_s": 4.3}, {"celsius": 80, "barrier_by_ωB97M-V_kJ_per_mol": 61.2, "log10_of_the_rate_per_second_with_1_mol_per_L_of_etchant": {"ωB97M-V": 3.8, "PBE0-D3(BJ)": 4.2, "r²SCAN-D4": 5.3, "LC-ωPBE-D3(BJ)": 3.4, "ωB97M-V in C-PCM": 3.2}}], "another_path": {"mechanism": "associative: the centre takes a new group, and the bond breaks afterwards", "points": ["the reactants' complex", {"point": "saddle 6", "what": "Between the two ends of its descents, Si2–O10 forms and H21 moves from O7 to N4.", "unstable_mode_per_cm": "129i", "that_mode_mostly_changes": ["Si2–O10"], "free_energy_at_25_C_kJ_per_mol": {"ωB97M-V": 51.5, "PBE0-D3(BJ)": 51.2, "r²SCAN-D4": 43.8, "LC-ωPBE-D3(BJ)": 57.8, "ωB97M-V in C-PCM": 47.2}, "energy_without_thermal_terms_by_ωB97M-V_kJ_per_mol": -22.0, "centre": "Si2", "centre's_charge": 1.72, "centre's_neighbours": [{"atoms": "Si2–N5", "group": "NH(Si), which leaves", "length_ang": 1.743, "bond_order": 0.73, "charge": -1.21, "hydrogen_bonds_accepted": 0}, {"atoms": "Si2–N1", "group": "NH₂", "length_ang": 1.75, "bond_order": 0.74, "charge": -1.01, "hydrogen_bonds_accepted": 1, "angle_from_the_leaving_atom": 115}, {"atoms": "Si2–N3", "group": "NH₂", "length_ang": 1.725, "bond_order": 0.82, "charge": -1.04, "hydrogen_bonds_accepted": 0, "angle_from_the_leaving_atom": 116}, {"atoms": "Si2–N4", "group": "NH₂", "length_ang": 1.783, "bond_order": 0.69, "charge": -1.0, "hydrogen_bonds_accepted": 1, "angle_from_the_leaving_atom": 100}, {"atoms": "Si2–O10", "group": "OH", "length_ang": 2.529, "bond_order": 0.16, "charge": -0.91, "hydrogen_bonds_accepted": 2, "angle_from_the_leaving_atom": 79}]}, "intermediate 2", "saddle 3", "intermediate 3", "saddle 4", "intermediate 4", "saddle 5", "the products' complex"], "barrier_at_25_C_kJ_per_mol": {"ωB97M-V": 56.5, "PBE0-D3(BJ)": 56.2, "r²SCAN-D4": 54.3, "LC-ωPBE-D3(BJ)": 57.8, "ωB97M-V in C-PCM": 51.7}}, "net_reaction": {"about": "That bond's reaction with the neutral reagent, between separate molecules in the continuum with no explicit water, each at 1 mol/L but for water, which is pure. Against eight measured equilibria, ωB97M-V's net reactions are 28 kJ/mol (109%) too favourable for the four in which HF replaces a borate's OH, and 6 (47%) off on average for the rest.", "smiles": "N[Si](N)(N)N[Si](O)(O)O + O >> N[Si](N)(N)O + N[Si](O)(O)O", "free_energy_at_25_C_kJ_per_mol": {"ωB97M-V": -39.5, "PBE0-D3(BJ)": -31.8, "r²SCAN-D4": -38.0, "LC-ωPBE-D3(BJ)": -33.9, "CCSD(T)": -38.3, "ωB97M-V in C-PCM": -43.8}, "energy_without_thermal_terms_by_ωB97M-V_kJ_per_mol": -14.7}, "other_saddles_or_held_points": {"about": "These are the structures' own B3LYP-D4 energies, with no thermal terms, above the reactants' complex. None is on the paths above.", "list": [{"between": ["an adduct", "an adduct"], "is_a_saddle": true, "energy_kJ_per_mol": 6.4, "changing_bonds_ang": ["O–H 1.28", "O–H 1.16"]}, {"between": ["the products' complex", "an adduct"], "is_a_saddle": true, "energy_kJ_per_mol": 24.3, "changing_bonds_ang": ["Si–N 2.37"]}, {"between": ["intermediate 2", "an adduct"], "is_a_saddle": true, "energy_kJ_per_mol": 26.0, "changing_bonds_ang": ["N–H 1.28", "O–H 1.24"]}, {"between": ["the products' complex", "intermediate 3"], "is_a_saddle": true, "energy_kJ_per_mol": 31.5, "changing_bonds_ang": ["Si–N 2.13", "N–H 1.31", "O–H 1.20"]}, {"between": ["the reactants' complex", "an adduct"], "is_a_saddle": true, "energy_kJ_per_mol": 83.5, "changing_bonds_ang": ["Si–O 2.19", "O–H 1.33", "O–H 1.11"]}]}, "starts_in_the_search": 9112, "series": ["Si(NH₂)₃ bound to N, in which what changes is the group that leaves", "Si(NH₂)₃–NHSi(OH)₃ with each etchant"], "structures_ang": {"the separate cluster": ["N 1.763 0.544 -0.023", "Si 0.599 -0.499 -0.801", "N 1.104 -2.065 -0.318", "N 0.440 -0.569 -2.503", "N -0.921 0.136 -0.244", "Si -1.335 0.807 1.272", "O -2.406 -0.082 2.153", "O -2.198 2.204 1.144", "O 0.063 1.005 2.107", "H 2.720 0.196 0.034", "H 1.791 1.512 -0.347", "H 1.429 -2.224 0.634", "H 0.610 -2.883 -0.667", "H 1.165 -1.007 -3.067", "H -0.014 0.184 -3.014", "H -1.711 -0.051 -0.864", "H -2.151 -0.990 2.373", "H -1.815 2.913 0.607", "H 0.865 0.871 1.525"], "the reactants' complex": ["N -1.312 0.268 3.563", "Si -1.060 0.403 1.869", "N -1.405 2.056 1.468", "N -2.028 -0.485 0.727", "N 0.548 -0.149 1.612", "Si 1.391 -0.672 0.196", "O 1.345 0.349 -1.035", "O 0.807 -2.158 -0.274", "O 2.926 -0.927 0.801", "O 0.846 2.867 -0.194", "O -0.243 -2.096 -2.883", "O -1.238 0.334 -1.901", "O 2.056 -0.577 -3.387", "H -1.032 -0.577 4.057", "H -2.146 0.671 3.986", "H -1.460 2.738 2.223", "H -2.132 2.246 0.780", "H -3.033 -0.309 0.753", "H -1.876 -1.493 0.693", "H 1.158 0.001 2.415", "H 1.093 1.964 -0.533", "H 0.433 -2.207 -1.183", "H 3.595 -1.201 0.158", "H 0.090 2.669 0.407", "H -0.770 -1.301 -2.635", "H 0.591 -1.699 -3.225", "H -0.278 0.448 -1.666", "H -1.623 0.062 -1.030", "H 1.849 -0.200 -2.472", "H 2.910 -1.023 -3.291"], "saddle 1": ["N -0.557 0.015 1.971", "Si -0.731 0.304 0.189", "N -0.849 2.055 0.369", "N -2.155 -0.698 -0.110", "N 0.803 -0.425 -0.230", "Si 1.297 -1.398 -1.561", "O 0.424 -0.976 -2.841", "O 1.197 -3.017 -1.202", "O 2.946 -1.282 -1.786", "O -0.940 0.751 -1.850", "O 1.742 1.363 2.777", "O -1.419 -3.354 -0.412", "O 1.770 2.987 0.384", "H -0.436 -0.969 2.217", "H -1.337 0.359 2.535", "H -1.118 2.377 1.299", "H -1.397 2.567 -0.320", "H -2.715 -0.472 -0.930", "H -2.776 -0.793 0.693", "H 1.371 -0.581 0.603", "H -0.333 -0.055 -2.416", "H 0.289 -3.265 -0.900", "H 3.274 -0.402 -2.021", "H -0.482 1.578 -2.059", "H 1.882 1.970 2.022", "H 0.908 0.865 2.522", "H -1.512 -3.746 0.470", "H -1.688 -2.390 -0.296", "H 0.812 2.696 0.316", "H 1.731 3.937 0.566"], "intermediate 1": ["N -1.092 -0.399 1.726", "Si -0.769 0.479 0.112", "N -0.866 2.044 0.948", "N -2.149 -0.304 -0.708", "N 0.820 -0.326 -0.013", "Si 1.744 -0.897 -1.328", "O 1.519 0.123 -2.595", "O 1.407 -2.456 -1.740", "O 3.356 -1.023 -0.971", "O -0.373 1.380 -1.438", "O 0.852 0.268 3.516", "O -1.291 -2.737 -1.674", "O 1.886 2.162 1.447", "H -1.113 -1.416 1.622", "H -1.995 -0.152 2.138", "H -1.360 2.082 1.839", "H -1.100 2.863 0.392", "H -2.529 0.146 -1.540", "H -2.924 -0.584 -0.107", "H 1.015 -0.863 0.833", "H 0.759 0.740 -2.342", "H 0.433 -2.644 -1.766", "H 3.811 -0.202 -0.734", "H -1.128 1.820 -1.848", "H 1.351 0.934 3.007", "H 0.111 0.000 2.870", "H -1.702 -2.834 -2.546", "H -1.612 -1.840 -1.330", "H 0.897 2.266 1.329", "H 2.040 1.369 0.901"], "saddle 2": ["N 1.919 0.981 1.140", "Si 1.124 -0.231 0.109", "N -0.256 -0.356 1.439", "N 1.442 -1.981 0.266", "N -0.051 0.289 -1.101", "Si -1.740 0.237 -1.261", "O -2.598 1.360 -0.431", "O -2.351 -1.226 -0.794", "O -2.030 0.504 -2.873", "O 2.398 -0.058 -1.144", "O -1.465 1.820 1.874", "O -0.524 -3.192 -1.222", "O 0.722 3.392 0.473", "H 1.740 0.952 2.143", "H 2.913 1.138 0.988", "H -0.971 -1.045 1.195", "H 0.126 -0.680 2.331", "H 1.278 -2.400 1.181", "H 2.335 -2.317 -0.091", "H 0.409 0.582 -1.962", "H -2.230 1.594 0.486", "H -1.759 -2.002 -0.977", "H -2.947 0.662 -3.139", "H 3.283 -0.259 -0.812", "H -0.827 2.510 1.621", "H -0.881 0.813 1.700", "H 0.227 -2.783 -0.680", "H -0.719 -4.037 -0.789", "H 0.257 3.215 -0.359", "H 1.175 2.520 0.687"], "intermediate 2": ["N 2.170 1.423 0.280", "Si 1.515 -0.140 -0.191", "N 0.184 0.178 1.430", "N 1.889 -1.652 0.640", "N 0.133 -0.141 -1.251", "Si -1.567 0.051 -1.068", "O -2.143 -1.173 -0.084", "O -2.123 -0.223 -2.627", "O -2.054 1.445 -0.472", "O 2.699 -0.460 -1.431", "O -3.070 1.612 1.926", "O -0.331 -3.275 0.139", "O -0.006 3.219 -0.468", "H 2.125 1.728 1.251", "H 3.095 1.639 -0.087", "H -0.492 -0.581 1.547", "H 0.693 0.259 2.314", "H 1.883 -1.663 1.659", "H 2.744 -2.108 0.323", "H 0.400 -0.364 -2.208", "H -1.572 -1.977 -0.062", "H -3.045 0.019 -2.791", "H -2.678 1.516 0.997", "H 2.669 0.152 -2.179", "H -3.069 0.714 2.285", "H -0.365 1.036 1.326", "H 0.501 -2.729 0.277", "H -0.190 -3.734 -0.703", "H -0.772 2.579 -0.485", "H 0.779 2.650 -0.286"], "saddle 3": ["N 0.094 -1.233 2.979", "Si -0.129 -0.004 1.355", "N -1.408 0.763 2.218", "N 1.567 0.416 1.548", "N -0.355 1.122 -0.149", "Si 0.350 0.786 -1.751", "O 1.703 1.721 -1.976", "O -0.750 1.430 -2.804", "O 0.615 -0.774 -1.893", "O -2.721 1.414 -0.987", "O -0.419 -1.420 0.504", "O -0.751 -2.194 -3.663", "O 2.891 -1.242 -0.414", "H 0.273 -0.744 3.861", "H -0.742 -1.806 3.121", "H -2.030 1.433 1.777", "H -1.745 0.479 3.133", "H -1.546 1.215 -0.447", "H 2.019 0.276 2.450", "H -0.128 2.084 0.125", "H 2.538 1.340 -1.666", "H -1.645 1.464 -2.360", "H 0.869 -1.887 2.837", "H -3.209 0.580 -0.920", "H -0.249 -1.632 -3.001", "H -0.118 -1.346 -0.439", "H -1.515 -1.653 -3.911", "H 1.861 1.318 1.178", "H 2.539 -0.718 0.348", "H 2.137 -1.189 -1.052"], "intermediate 3": ["N 0.365 -1.343 3.088", "Si -0.002 0.017 1.661", "N -1.068 0.815 2.753", "N 1.717 0.315 1.543", "N -0.387 1.332 0.263", "Si 0.103 1.087 -1.514", "O 1.667 1.691 -1.535", "O -0.844 2.001 -2.388", "O 0.106 -0.507 -1.704", "O -2.889 0.749 -3.519", "O -0.585 -1.242 0.736", "O -1.537 -1.751 -3.305", "O 2.510 -1.345 -0.707", "H 0.747 -0.957 3.957", "H -0.488 -1.852 3.339", "H -1.513 1.704 2.549", "H -1.173 0.562 3.731", "H -1.408 1.438 0.252", "H 2.310 0.087 2.339", "H -0.050 2.254 0.564", "H 2.356 1.053 -1.295", "H -2.132 1.252 -3.086", "H 1.030 -2.048 2.758", "H -2.548 -0.170 -3.541", "H -0.873 -1.273 -2.709", "H -0.416 -1.089 -0.239", "H -1.046 -1.963 -4.113", "H 2.023 1.206 1.157", "H 2.366 -0.865 0.144", "H 1.660 -1.159 -1.182"], "saddle 4": ["N 1.746 1.191 -0.578", "Si 0.012 1.135 -0.255", "N -0.248 2.617 -1.603", "N -0.722 2.147 0.938", "N 0.296 -0.297 1.097", "Si 0.599 -2.044 0.569", "O 2.250 -2.145 0.392", "O -0.134 -2.106 -0.872", "O 0.086 -2.993 1.727", "O -0.905 0.158 -1.194", "O -3.211 -0.584 0.154", "O 2.861 -0.874 -2.034", "O -2.409 -2.380 2.185", "H 2.109 2.045 -1.001", "H 2.395 -0.088 -1.619", "H 0.108 2.332 -2.521", "H -1.245 2.808 -1.733", "H -0.548 -1.008 -1.109", "H -0.733 1.920 1.927", "H -0.568 -0.325 1.651", "H 2.574 -1.786 -0.466", "H -1.435 -2.644 2.042", "H 2.348 0.972 0.216", "H -2.398 -0.292 -0.327", "H 2.226 -1.235 -2.671", "H 1.013 -0.018 1.774", "H -2.892 -1.197 0.854", "H -0.947 3.125 0.781", "H 0.200 3.510 -1.373", "H -2.429 -1.943 3.048"], "intermediate 4": ["N 1.726 1.183 -0.608", "Si -0.014 1.160 -0.282", "N -0.236 2.676 -1.617", "N -0.688 2.192 0.936", "N 0.283 -0.276 1.115", "Si 0.620 -2.012 0.642", "O 2.257 -2.101 0.407", "O -0.144 -2.143 -0.803", "O 0.126 -2.975 1.790", "O -0.956 0.207 -1.183", "O -3.175 -0.599 0.141", "O 2.814 -0.894 -2.036", "O -2.431 -2.496 2.135", "H 2.096 2.032 -1.036", "H 2.353 -0.097 -1.628", "H 0.091 2.382 -2.541", "H -1.228 2.901 -1.726", "H -0.519 -1.210 -1.077", "H -0.645 1.975 1.927", "H -0.589 -0.294 1.654", "H 2.558 -1.755 -0.467", "H -1.443 -2.705 2.042", "H 2.322 0.973 0.193", "H -2.354 -0.292 -0.334", "H 2.176 -1.260 -2.666", "H 0.988 0.031 1.794", "H -2.866 -1.241 0.817", "H -0.847 3.185 0.789", "H 0.247 3.551 -1.392", "H -2.524 -2.099 3.013"], "saddle 5": ["N 1.176 1.308 2.780", "Si -0.040 0.998 1.308", "N 1.221 0.823 0.134", "N -0.752 2.569 1.426", "N -1.487 0.867 -0.801", "Si -1.564 -0.804 -1.337", "O -2.866 -1.074 -2.351", "O -0.179 -1.193 -2.014", "O -2.005 -1.623 0.020", "O -0.788 -0.295 1.874", "O 0.910 -2.394 1.970", "O 1.588 -2.650 -0.758", "O 1.153 0.506 -3.518", "H 0.671 1.496 3.652", "H 1.753 0.480 2.960", "H 2.125 0.506 0.481", "H 0.992 0.290 -0.704", "H -0.860 2.971 2.357", "H -1.571 2.791 0.867", "H -2.387 1.252 -0.508", "H -2.692 -0.951 -3.296", "H 0.626 -0.149 -2.964", "H -1.575 -1.169 0.825", "H 1.818 2.095 2.633", "H 1.162 -2.499 1.025", "H 0.282 -1.619 1.965", "H 2.430 -2.188 -0.883", "H 0.906 -2.079 -1.243", "H -1.077 1.521 -1.469", "H 1.029 0.213 -4.432"], "the products' complex": ["N 1.178 -2.864 -0.593", "Si 0.460 -1.462 0.117", "N -0.895 -2.680 0.985", "N 1.947 -0.349 -0.627", "N 0.295 3.329 -0.363", "Si 0.147 2.424 1.127", "O 1.467 1.595 1.415", "O -1.233 1.521 0.957", "O -0.178 3.446 2.416", "O 0.920 -1.007 1.666", "O -0.689 -0.561 -0.581", "O -2.922 -1.589 -1.446", "O -0.151 1.330 -2.392", "H -1.097 0.715 0.367", "H 1.914 -2.804 -1.291", "H -1.538 -2.114 1.543", "H -0.484 -3.371 1.619", "H 1.835 -0.133 -1.620", "H 2.877 -0.757 -0.500", "H -3.559 -1.476 -0.726", "H -0.356 0.573 -1.770", "H 1.171 3.840 -0.481", "H 0.712 -3.766 -0.632", "H 1.164 -0.036 1.700", "H -2.059 -1.194 -1.091", "H -0.472 3.969 -0.579", "H -0.969 4.000 2.338", "H 1.931 0.544 -0.099", "H -1.469 -3.190 0.307", "H 0.056 2.068 -1.766"], "saddle 6": ["N -1.801 -0.644 0.761", "Si -0.279 -1.297 0.197", "N -0.301 -2.501 -1.037", "N 0.180 -2.199 1.664", "N 1.023 -0.140 0.127", "Si 1.765 0.722 1.402", "O 1.543 -0.162 2.769", "O 1.198 2.254 1.593", "O 3.369 1.019 1.134", "O -0.983 0.072 -1.810", "O -1.491 2.093 1.364", "O 1.170 0.256 -3.222", "O -1.605 2.502 -1.345", "H -2.460 -0.403 0.023", "H -2.283 -1.210 1.461", "H 0.238 -3.349 -0.876", "H -0.267 -2.224 -2.014", "H -0.581 -2.675 2.148", "H 0.924 -2.885 1.527", "H 1.147 0.277 -0.795", "H 1.010 -0.999 2.553", "H 0.204 2.293 1.562", "H 3.936 0.244 1.005", "H -1.692 -0.371 -2.296", "H -1.564 2.375 0.417", "H -1.597 1.103 1.290", "H 0.288 0.182 -2.706", "H 1.137 1.123 -3.649", "H -0.871 3.031 -1.689", "H -1.356 1.515 -1.558"]}, "run_times": ["search by a learned potential (OrbMol-v2) plus a model of solvation (30 atoms): 1,048 s on 32 vCPUs (Intel Xeon).", "convergence of saddles, with the descents to their ends, by B3LYP-D4 in C-PCM water, in PySCF, 11 runs (30 atoms): 377 to 1,194 s each on 16 vCPUs (AMD EPYC, Intel Xeon).", "relaxation of the lowest candidates by B3LYP-D4 in C-PCM water, in PySCF, 9 runs (30 atoms): 54 to 557 s each on 16 vCPUs (AMD EPYC, Intel Xeon).", "vibrations by B3LYP-D4 in C-PCM water, in PySCF, 12 runs (30 atoms): 556 to 1,012 s each on 32 vCPUs (AMD EPYC, Intel Xeon).", "def2-TZVPD single points in PySCF, in four functionals in SMD water, and in ωB97M-V also in C-PCM and a vacuum, 13 runs (30 atoms): 533 to 903 s each on 8 vCPUs (AMD EPYC, Intel Xeon).", "search by a learned potential (OrbMol-v2) plus a model of solvation, 3 runs (11 to 19 atoms): 99 to 298 s each on 16 vCPUs (AMD EPYC, Intel Xeon).", "relaxation of the lowest candidates by B3LYP-D4 in C-PCM water, in PySCF (19 atoms): 229 s on 8 vCPUs (Intel Xeon).", "vibrations by B3LYP-D4 in C-PCM water, in PySCF (19 atoms): 311 s on 16 vCPUs (AMD EPYC).", "relaxation of the lowest candidates by B3LYP-D4 in C-PCM water, in PySCF, 4 runs (3 to 12 atoms): 17 to 146 s each on 4 vCPUs (AMD EPYC).", "vibrations by B3LYP-D4 in C-PCM water, in PySCF, 4 runs (3 to 12 atoms): 7 to 191 s each on 4 vCPUs (AMD EPYC).", "search by a learned potential (OrbMol-v2) plus a model of solvation, 2 runs (3 to 10 atoms): 10 to 237 s each on 4 vCPUs (AMD EPYC).", "ωB97M-V/def2-QZVPPD single point in SMD water, in PySCF, 12 runs (30 atoms): 282 to 591 s each on 16 vCPUs (AMD EPYC, Intel Xeon).", "def2-TZVPD single points in PySCF, in four functionals in SMD water, and in ωB97M-V also in C-PCM and a vacuum, 5 runs (3 to 19 atoms): 18 to 401 s each on 4 vCPUs (AMD EPYC).", "ωB97M-V/def2-QZVPPD single point in SMD water, in PySCF (19 atoms): 208 s on 8 vCPUs (AMD EPYC).", "ωB97M-V/def2-QZVPPD single point in SMD water, in PySCF (11 atoms): 61 s on 4 vCPUs (AMD EPYC)."]}